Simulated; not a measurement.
{"what": "Modifying a surface, as before an etch: added HF, on fluorinated α-Al₂O₃(0001), with 15.3 bridging F per nm²", "coverage": "6 HF molecules in the cell, which is 4.4 per nm², or 6/7 for each (1×1) cell of the unreconstructed face", "series": "The coverage changes, through 1, 2, 4, 6 and 8 in the cell.", "method": "Plane-wave PAW DFT in our DFT code, with a smooth cutoff centred on 570 eV, a Γ-centred 2×2 mesh, a dipole correction, and Gaussian smearing of 0.02 eV, extrapolated to zero. Slabs and gases were relaxed in r²SCAN+rVV10. RPBE, rev-vdW-DF2 and HSE06 are single points on the r²SCAN+rVV10 structures and lattice, and of those only rev-vdW-DF2 has dispersion. The cell keeps the untreated lattice, so a modified layer can be strained. Energies have no zero-point, thermal or spin–orbit terms, and none is a barrier. Each slab's energy had a search for lower electronic states, spin-polarised ones included (a lighter one in HSE06). Each gas is the lowest of a few shapes, in each functional's own lowest spin, which needn't be the measured ground state.", "starting_surface": "Al₄₂F₄₂O₄₂, over 137.0 Å². The slab was cut from the bulk crystal, with 4 Al–O₃–Al layers, of which the lowest is held. Each outer Al and its three O were replaced by three F. Its back has the same ending, which is held too.", "search": "Basin hopping with short anneals, on the learned potentials PET-MAD-XS and PET-MAD-S (1.6), which have no spin, tried 8,030 structures, with the added atoms on the surface, in its bonds and beneath it. From the lowest, 400 more were tried on another learned potential. The lowest structures at a neighbouring coverage (after a further search) were also tried here, first on a learned potential. The structure shown was missed by this coverage's own search, and found by a further search from a neighbouring coverage's lowest. The surface's own atoms could move, but none was added or lost. A structure didn't count if a molecule had come off (but for a hydride that hydrogen bonds hold), if two like added atoms had bonded, if one lay among the held atoms, or if it stood over 6 Å above the starting top. DFT calculated 28 of them and relaxed 27, with PET-MAD-S choosing the optimiser's steps. The lowest in this cell needn't be the real surface's form, nor one that it can reach.", "known_errors": "This surface's values haven't been checked against measurements. On elemental metals, r²SCAN+rVV10 overbound 14 measured adatoms by a mean 12% of their bonds (0.41 eV), and RPBE erred by 5%. Against nine measured enthalpies of reactions among main-group gases, the bare electronic energies were off by a mean 2% (0.16 eV) in r²SCAN+rVV10, 8% in RPBE, 5% in rev-vdW-DF2 and 2% in HSE06. Against four of tungsten's fluorides, which also lack spin–orbit coupling, r²SCAN+rVV10 overbound by a mean 7% (0.9 eV). Removal energies haven't been checked against measurements, and aren't etch rates. They can jump by several eV between coverages, with how well the hole heals. Of about 1,600 whose remaining atoms another calculation also reached, a fifth were over 10% lower with the rest in its lowest known form. RPBE's removal energies can be far below the others'. In one test each on Si, TiN and HfO₂, relaxing the slabs in RPBE at its own volume raised them by 1, 5 and 19% (up to 0.65 eV), which closed under a fifth of that difference. A second search, twice as hard and from another seed, ended over 0.05 eV a cell above or below the first in 3 of 78 plain overlayers, and in 33 of 76 rebuilt layers. Those 33 differed by a median 3% of the mean reaction energy (0.04 eV), and four by over 10%. On the same structures and one k-point, VASP differed from our DFT code by a mean 0.7% in both 173 reaction energies (0.01 eV) and 100 removal energies (0.03 eV). Lower structures can still have been missed. A rebuilt layer's shift of levels depends on the structure that its search ended in, which all the methods share. In 76 such layers a second search moved it by a mean 22% (0.24 eV) in r²SCAN+rVV10, and by up to 2 eV, with a change of sign. It moved 78 plain overlayers' shifts by a mean 4%, and seven of those by 0.05 to 0.5 eV.", "lowest_structure_in_r²SCAN+rVV10": "Back bonds broken in the cell: 11. Added atoms that lie beneath a neighbour, other than H on N, O or a halogen: 0. Atoms other than H, N, O, S and halogens that lie over 1.2 Å from the starting places that they best match: 3 Al (up to 2.6 Å; 3 lifted by over 1.5 Å, and at most 2.6). Still whole: 0 of the 6 HF. New bonds among the surface's own atoms: 1 Al–O. Formed, and still on the surface: 1 H₂O (1 bonded to an atom of the surface).", "reaction_energies_eV (negative is downhill)": [{"reaction": "HF(g) → HF(surface, split or whole)", "mean_from_the_starting_surface": {"r²SCAN+rVV10": -0.82, "RPBE": -0.54, "rev-vdW-DF2": -0.72, "HSE06": -0.64}, "methods_on_its_sign": "they agree", "mean_from_4_to_6_in_the_cell": {"r²SCAN+rVV10": -0.97, "RPBE": -0.6, "rev-vdW-DF2": -0.84, "HSE06": -0.78}}], "taking_off_an_atom": {"about": "The energy to take one atom of the surface into the gas, alone or with ligands from within 5 Å. PET-MAD-S ranked up to 12 unlike atoms that have enough within that reach, mostly with only their own and the nearest others, and DFT relaxed what the easiest of those left behind. That had no further search, so each value is an upper bound on its reaction's energy in this cell. A lone atom was taken from a modified site. Bonds and moves are net changes, since a like atom can drop into the hole. Only these products were tried.", "from_this_surface": [{"leaves_as": "AlF₃(g)", "its_unpaired_electrons_in_r²SCAN+rVV10": 0, "energy_eV": {"r²SCAN+rVV10": 3.28, "RPBE": 1.78, "rev-vdW-DF2": 2.67, "HSE06": 2.58}, "methods_on_the_sign": "they agree", "bonds_cut": {"Al–F": 4, "Al–O": 1}, "net_bonds_gained_by_the_rest": {"Al–O": 1}, "its_ligands": "It had 3 of its 3 ligands already.", "atoms_tried": 3, "largest_move_of_the_rest_Å": 3.34}, {"leaves_as": "H₂O(g)", "its_unpaired_electrons_in_r²SCAN+rVV10": 0, "energy_eV": {"r²SCAN+rVV10": 1.66, "RPBE": 1.0, "rev-vdW-DF2": 1.47, "HSE06": 1.37}, "methods_on_the_sign": "they agree", "bonds_cut": {"Al–O": 1}, "its_ligands": "It had 2 of its 2 ligands already.", "atoms_tried": 1, "largest_move_of_the_rest_Å": 0.6}]}, "the_modified_layer": {"about": "All in r²SCAN+rVV10, as means over each group. For the surface's own atoms, two numbers are the values before and after the modification. Bonds are judged by distance. A back bond joins two of the starting surface's atoms, other than H and terminal groups, and counts as broken once it's 25% longer or another atom has gone into it. ICOHP (more negative for a stronger covalent bond, and not a bond energy) and the bond order ICOBI come from our DFT code's own, still provisional projection, and compare only between bonds of the same elements. Bader's charges are left out where their basins are in doubt. Löwdin's depend on the projection, and show only trends.", "added_atoms": [{"atoms": "3 F, bonded to 2 Al", "height_over_those_Å": 0.86, "Bader_charge_e": -0.89, "Löwdin_charge_e": -0.47, "F–Al": {"length_Å": 1.822, "range_Å": [1.78, 1.89], "ICOHP_eV": -5.03, "ICOBI": 0.36}}, {"atoms": "3 F, bonded to 1 Al", "height_over_those_Å": 1.13, "Bader_charge_e": -0.87, "Löwdin_charge_e": -0.55, "F–Al": {"length_Å": 1.665, "range_Å": [1.64, 1.69], "ICOHP_eV": -7.52, "ICOBI": 0.6}}, {"atoms": "6 H, bonded to 1 O", "height_over_those_Å": 0.45, "Bader_charge_e": 0.65, "Löwdin_charge_e": 0.42, "H–O": {"length_Å": 0.979, "ICOHP_eV": -9.16, "ICOBI": 0.74}}], "lowest_and_highest_added_atom_over_the_starting_top_Å": [-2.18, 3.26], "mean_distance_to_the_nearest_like_added_atom_Å": {"H": 2.13, "F": 2.89}, "the_surface's_atoms": [{"atoms": "2 Al, bonded to 1 F of the added atoms", "rise_Å": 0.03, "Bader_charge_e": [2.6, 2.61], "change_of_Löwdin_charge_e": 0.03, "back_bonds_an_atom": {"before": 6.0, "kept": 5.0, "broken": 1.0}, "kept_back_bonds": {"to": "O", "length_Å": [1.919, 1.913], "ICOHP_eV": [-4.61, -4.75], "ICOBI": [0.391, 0.402]}}, {"atoms": "2 lifted Al, bonded to 2 F of the added atoms", "rise_Å": 2.51, "Bader_charge_e": [2.62, 2.64], "change_of_Löwdin_charge_e": 0.15, "back_bonds_an_atom": {"before": 6.0, "kept": 3.0, "broken": 3.0, "new": {"O": 0.5}}, "kept_back_bonds": {"to": "F", "length_Å": [1.845, 1.835], "ICOHP_eV": [-4.83, -4.88], "ICOBI": [0.34, 0.354]}}, {"atoms": "1 lifted Al, bonded to 3 F of the added atoms", "rise_Å": 2.2, "Bader_charge_e": [2.62, 2.64], "change_of_Löwdin_charge_e": 0.08, "back_bonds_an_atom": {"before": 6.0, "kept": 3.0, "broken": 3.0}, "kept_back_bonds": {"to": "F", "length_Å": [1.757, 1.879], "ICOHP_eV": [-5.74, -4.58], "ICOBI": [0.405, 0.329]}}, {"atoms": "4 O, bonded to 1 H of the added atoms", "rise_Å": -0.01, "Bader_charge_e": [-1.72, -1.52], "change_of_Löwdin_charge_e": 0.11, "back_bonds_an_atom": {"before": 4.0, "kept": 2.8, "broken": 1.2}, "kept_back_bonds": {"to": "Al", "length_Å": [1.917, 1.928], "ICOHP_eV": [-4.57, -4.4], "ICOBI": [0.387, 0.362]}}, {"atoms": "1 lifted O, bonded to 2 H of the added atoms", "rise_Å": 4.47, "Bader_charge_e": [-1.73, -1.29], "change_of_Löwdin_charge_e": 0.19, "back_bonds_an_atom": {"before": 4.0, "kept": 0.0, "broken": 4.0, "new": {"Al": 1.0}}}], "broken_back_bonds_in_the_cell": 11}, "levels_eV": {"about": "The edges are the highest filled and lowest empty levels on the mesh, from the vacuum over the top face. The whole slab's are often states of its untreated back, so the upper half's take only levels with a third or more of their weight above about the starting slab's middle, and can jump by 1 eV or more as a level crosses that share. They are a thin slab's, which may be surface states, and aren't the bulk's ionisation energy or electron affinity.", "edges": {"r²SCAN+rVV10": {"before": {"whole_slab": [-9.32, -1.61], "upper_half": [-9.32, -1.61]}, "after": {"whole_slab": [-9.01, -1.93], "upper_half": [-9.01, -1.93]}}, "HSE06": {"before": {"whole_slab": [-10.19, -1.5], "upper_half": [-10.19, -1.5]}, "after": {"whole_slab": [-9.92, -1.77], "upper_half": [-9.92, -1.77]}}}, "rise_of_the_vacuum_level_over_the_held_atoms'_potential": {"r²SCAN+rVV10": 0.2, "RPBE": 0.21, "rev-vdW-DF2": 0.19, "HSE06": 0.19}}, "other_structures": {"others_that_r²SCAN+rVV10_relaxed_to_within_0.01_to_0.2_eV_a_cell": 2, "some_with_other_sites_or_bonds (which needn't be the next lowest)": [{"r²SCAN+rVV10_energy_above_this_one_eV_a_cell": 0.26, "added_atoms": "5 H bonded to 1 O; 3 F bonded to 1 Al; 1 F bonded to 1 Al and 1 H; 1 F bonded to 2 Al; 1 F bonded to 3 Al, with at least one of those over 0.6 Å above it; 1 H bonded to 1 F. Broken bonds of the surface's own: 9."}, {"r²SCAN+rVV10_energy_above_this_one_eV_a_cell": 0.87, "added_atoms": "3 H bonded to 1 F; 3 H bonded to 1 O; 2 F bonded to 1 Al; 2 F bonded to 1 H; 1 F bonded to 1 Al and 1 H; 1 F bonded to 3 Al, with at least one of those over 0.6 Å above it. Broken bonds of the surface's own: 6."}, {"r²SCAN+rVV10_energy_above_this_one_eV_a_cell": 0.97, "added_atoms": "3 H bonded to 1 F; 2 F bonded to 1 Al and 1 H; 2 F bonded to 1 H; 2 H bonded to 1 O; 1 F bonded to 1 Al; 1 F bonded to 3 Al, with at least one of those over 0.6 Å above it; 1 H bonded to 1 F and 1 O. Broken bonds of the surface's own: 6."}]}, "structure": {"about": "Relaxed in r²SCAN+rVV10, in Cartesian Å, and without its 28 deepest atoms.", "cell": [[12.576, 0.0, 0.0], [-6.288, 10.891, 0.0], [0.0, 0.0, 26.0]], "added": ["H -1.65 7.99 11.57", "F 10.17 1.49 10.98", "H -0.53 7.10 10.86", "F -3.91 7.29 10.77", "F 0.31 5.71 10.66", "F -2.22 5.22 10.51", "F -0.52 3.15 10.46", "H -2.19 4.78 7.11", "H -0.42 5.89 7.06", "H -3.30 7.00 6.23", "H 10.13 2.15 6.21", "F -0.52 3.25 6.13"], "others": ["O -1.33 7.68 10.72", "Al -2.72 6.79 9.73", "Al -0.66 4.74 9.67", "Al 10.84 2.09 9.61", "F -0.47 1.31 8.70", "F -1.90 3.60 8.66", "F -1.27 6.12 8.60", "F -2.78 8.18 8.56", "F 8.73 5.91 8.54", "F 9.59 1.32 8.53", "F 0.58 4.36 8.39", "F 3.11 4.55 8.36", "F 2.60 1.94 8.36", "F 1.67 6.63 8.33", "F 7.09 0.41 8.33", "F 6.21 5.07 8.32", "F 5.14 2.80 8.32", "F 2.22 9.24 8.32", "F -2.29 10.73 8.31", "F -0.27 9.00 8.30", "F -4.83 10.58 8.30", "F 4.24 7.44 8.30", "F 7.66 3.03 8.30", "F 5.24 9.72 8.30", "F 6.76 7.69 8.29", "Al 7.31 6.21 7.53", "Al 8.17 1.54 7.51", "Al 3.61 3.09 7.50", "Al -1.83 9.21 7.48", "Al 2.72 7.78 7.48", "Al 12.49 0.07 7.46", "Al 1.78 5.16 7.25", "Al 2.69 0.49 7.21", "Al 6.31 3.63 7.18", "Al 0.89 9.86 7.18", "Al 5.43 8.29 7.16", "O 0.20 5.75 6.31", "O 1.10 1.00 6.29", "O 2.19 3.60 6.28", "O 8.40 0.12 6.28", "O 7.51 4.78 6.28", "O -3.20 9.81 6.27", "O 2.96 6.31 6.27", "O 3.87 1.68 6.26", "O 4.72 4.07 6.26", "O -0.67 10.34 6.26", "O 6.74 2.05 6.24", "O 5.85 6.69 6.24", "O 1.33 8.29 6.24", "O 6.58 9.43 6.24", "O 3.82 8.71 6.24", "O 8.31 7.20 6.22", "O 9.21 2.50 6.21", "O 11.22 0.44 6.20", "O -2.31 5.05 6.19", "O -1.49 7.98 6.18", "Al 3.63 10.37 5.45", "Al 5.39 1.04 5.45", "Al 4.49 5.71 5.45", "Al 0.95 2.57 5.40", "Al -4.50 8.88 5.40", "Al -0.02 7.38 5.39", "Al 8.95 4.15 5.36", "Al -0.91 4.68 4.96", "Al -1.79 9.34 4.91", "Al 12.53 0.00 4.90", "Al 3.61 3.12 4.90", "Al 2.70 7.79 4.89", "Al 7.15 6.23 4.87", "Al 8.06 1.52 4.87", "O 0.63 4.06 4.10", "O -1.11 6.30 4.08", "O 1.38 6.79 4.08", "O 2.30 2.12 4.08", "O 4.28 0.08 4.08", "O 3.38 4.74 4.08", "O 5.12 2.48 4.07", "O 4.22 7.14 4.07", "O -4.78 10.28 4.07", "O 8.70 5.59 4.07", "O 10.38 3.66 4.07", "O 7.87 3.19 4.07", "O 2.48 9.42 4.07", "O 5.88 5.21 4.07", "O -3.11 8.35 4.07", "O 9.60 0.93 4.06", "O -0.20 1.64 4.06", "O 6.97 7.86 4.06", "O 6.78 0.55 4.06", "O 4.98 9.88 4.04", "O -0.27 8.72 4.03", "Al 1.80 5.19 3.16", "Al 2.70 0.52 3.16", "Al -2.69 6.75 3.16", "Al 10.79 2.07 3.15", "Al 5.39 8.30 3.15", "Al 6.28 3.63 3.15", "Al 0.90 9.85 3.14"]}, "run_times": ["r²SCAN+rVV10 relaxation of the starting surface in our DFT code, with other functionals' single points (126 atoms): 353 s on 16 vCPUs (AMD EPYC).", "r²SCAN+rVV10 relaxations of a gas in our DFT code, with other functionals' single points, 3 runs (2 to 4 atoms): 85 to 1,851 s each on 8 vCPUs (AMD EPYC).", "relaxations with the treatment undone, on the learned potential PET-MAD-S (1.6): 26 s on 16 vCPUs (Intel Xeon 6975P-C).", "HSE06 single points in our DFT code, from r²SCAN+rVV10's states, 2 runs (126 to 138 atoms): 35 to 78 s each on one H100.", "basin hopping on the learned potentials PET-MAD-XS and PET-MAD-S (1.6), 5 runs (138 atoms): 3,965 to 7,780 s each on 16 vCPUs (AMD EPYC).", "random changes to structures, with no calculation, 2 runs: 8 s each on 4 vCPUs (AMD EPYC).", "relaxations with a learned potential, and not DFT, 5 runs (138 atoms): 2 to 73 s each on one shared H100.", "r²SCAN+rVV10 relaxations of a coverage's candidates in our DFT code, with other functionals' single points, 3 runs (138 atoms): 1,083 to 2,226 s each on 16 vCPUs (AMD EPYC, AMD EPYC 9755, Intel Xeon 6975P-C).", "r²SCAN+rVV10 relaxations of the surfaces that products leave behind, in our DFT code, with other functionals' single points (135 atoms): 1,374 s on 16 vCPUs (Intel Xeon 6975P-C)."]}